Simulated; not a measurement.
{"formula": "Mg2Ga2SeS4", "space_group": "P-3m1", "property": "point defect", "of": {"defect": "Se vacancy"}, "method": {"name": "DD-RSH-CAM supercell at one k-point, with the atoms held where r²SCAN+rVV10 left them after a search in PBEsol, and corrected for its size", "program": "VASP 6.6.1, with our DFT code for the band gap and the permittivities, and pydefect 0.10.1 for the correction", "known_error": "Seven anion vacancies' levels were 0.2 eV from measured ones on average."}, "notes": ["Charges from +2 to 0 were calculated, in a supercell of 63 atoms whose images lie 9.9 Å apart. There, at one mean-value k-point, away from Γ, VASP relaxed six defect structures with PBEsol, and then, with r²SCAN+rVV10, the best at each charge that the defect held. A relaxation stops, often at its first step in the second functional, once it is predicted to gain under 4 meV more in the first or 8 meV in the second, and that gain is counted. One that runs out of steps may have up to 50 meV left. The size correction (after Kumagai and Oba) uses a static permittivity of 7.3 to 10.8 by axis.", "A shallow level's depth isn't the hybrid's own, since the model takes its mass and permittivity from the study in r²SCAN."], "caution": "Some of these results are doubtful; see the notes after them.", "structure": {"cell": {"a": 3.734, "c": 15.343}, "sites": [["Mg", "2d", "1/3", "2/3", 0.1056], ["Ga", "2d", "1/3", "2/3", 0.6661], ["Se", "1a", 0, 0, 0], ["S", "2d", "1/3", "2/3", 0.3971], ["S", "2d", "1/3", "2/3", 0.8084]], "relaxed_in": "r²SCAN+rVV10", "starting_structure": "a calculated one, made by putting other elements into a structure from the Materials Project or the Crystallography Open Database and relaxing it with the learned potential PET-OMat"}, "values": {"host_band_gap_eV": 1.87, "stable_charges": [2, 1, 0], "further_charges_may_be_stable": true, "transition_levels": [{"charges": "+2/+1", "above_valence_band_eV": 1.73, "below_conduction_band_eV": 0.14, "kind": "shallow donor"}, {"charges": "+1/0", "above_valence_band_eV": 1.83, "below_conduction_band_eV": 0.03, "kind": "shallow donor"}]}, "ground_state": {"method": "r²SCAN+rVV10", "program": "our DFT code", "energy_above_hull_meV_per_atom": 42, "magnetic_order": "none"}, "notes_on_the_results": {"notes": ["VASP then ran DD-RSH-CAM on two of the defect's structures and on the perfect cell, with the atoms held. Those are the states that were stable in r²SCAN or might become so, and the hybrid hasn't tested any other charge. The valence-band top is the perfect cell's highest level, moved by r²SCAN's step from its k-point to the true top, and the gap of 1.9 eV is DD-RSH-CAM's by our DFT code. DD-RSH-CAM's share of exact exchange falls from 100% at short range to 18% at long range, which is the inverse of the crystal's electronic permittivity, and is half way between at 0.4 Å.", "As the Fermi level rises through the gap, the defect's charge goes from +2 to +1, then 0. (+2/+1) is shallow: no deeper state of its electron was found, and a hydrogen-like model with a calculated band mass of 0.23 free-electron masses binds it by roughly 0.14 eV. (+1/0) is shallow: no deeper state of its electron was found, and a hydrogen-like model with a calculated band mass of 0.23 free-electron masses binds it by roughly 0.034 eV. No negative state was found to be stable in the gap.", "Counting from the valence-band top, the study from r²SCAN+rVV10's energies, in HSE06's gap of 1.3 eV, has (+2/+1) shallow, about 0.14 eV from the conduction-band bottom by a hydrogen-like model; (+1/0) shallow, about 0.034 eV from the conduction-band bottom by a hydrogen-like model.", "At a charge of +2, its 6 nearest Mg (at first 2.70 Å away) move about 0.3 Å outwards.", "In DD-RSH-CAM some of the charge is in a band at a charge of +1, so that state is left out.", "No run was made at a negative charge, since the search stops where PBEsol shows no level of the defect's own for more electrons, so such a state isn't ruled out.", "These further numbers aren't settled. A state at a charge of +1 isn't counted, since some of the charge is in a band. If it is counted, then by DD-RSH-CAM's own states, at +2 and +1, (+2/+1) lies 0.56 eV inside the conduction band. The energy of so spread an electron depends on the cell. At its one k-point, the perfect crystal's lowest empty level lies 1.03 eV above the conduction-band bottom, and the electron gains up to 0.30 eV by exchange with itself.", "The remaining notes are on the crystal's structure and ground state.", "At its size, the gap in r²SCAN+rVV10 is typically 20 to 40% too narrow, by our tests, and can be under half the real one."]}, "run_times": {"this_property": ["Our DFT code, r²SCAN DFPT permittivity and Born charges with their ground state (9 atoms, 144 k-points, 432-point k-mesh for the density and further k-points of its own for the field's response): 70 s on 4 vCPUs (AMD EPYC 9R45).", "Our DFT code, RPA@r²SCAN dielectric matrix at one q-point with its ground state (9 atoms, 9 k-points, 773 empty bands, 150 eV screening cutoff): 56 s on 16 vCPUs (Intel Xeon).", "Our DFT code, DD-RSH-CAM single point (9 atoms, 98 k-points): 34 s on 16 vCPUs (Intel Xeon).", "Our DFT code, r²SCAN single point (9 atoms, 72 k-points): 4 s on 4 vCPUs (Intel Xeon 6975P-C).", "Our DFT code, r²SCAN single point (9 atoms, 300 k-points): 3 s on 16 vCPUs (AMD EPYC).", "Our DFT code, r²SCAN single point with band energies, 3 runs (9 atoms, 144 k-points): from 10 s (bands at 4 k-points) to 38 s (bands at 95 k-points) on 4 vCPUs, summing to 61 s.", "Our DFT code, HSE06 single point (9 atoms, 98 k-points): 23 s on 16 vCPUs (Intel Xeon).", "Our DFT code, r²SCAN DFPT Γ-point phonons, permittivity and Born charges with their ground state (9 atoms, 144 k-points, 432-point k-mesh for the density and further k-points of its own for the field's response): 3.1 min on 4 vCPUs (Intel Xeon 6975P-C).", "pydefect, finite-size charge corrections, 9 runs: 2 to 4 s each on 4 vCPUs, summing to 23 s.", "Its runs, timed or not, include those on the perfect crystal, and the semilocal search for the defect's structures."]}}